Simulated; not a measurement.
{"formula": "LiTi2O4", "space_group": "Fd-3m", "property": "relaxed structure and ground state", "method": {"name": "r²SCAN0", "program": "dft", "in_general": "The crystal is relaxed with density functional theory in a plane-wave PAW code, using r²SCAN0, a hybrid of r²SCAN with a quarter of exact exchange, with spin. DFT starts from a learned potential's guess (PET-MAD or PET-OMat) where that lies near the starting structure, and from the starting structure too where the guess goes far. A few collinear magnetic orders are tried wherever a moment survives, and the relaxation keeps the starting symmetry unless such an order lowers it. All this is at 0 K, for perfectly ordered crystals, without zero-point energy, spin–orbit coupling, a Hubbard U or long-range dispersion forces. Here r²SCAN relaxes each crystal first and searches its magnetic orders. r²SCAN0 then relaxes it again on a coarser k-mesh, and its energy is corrected to the usual mesh by the change that r²SCAN shows between the two. In HSE06, where we tested it, that leaves an error of about 2 meV per atom in an insulator, and up to 20 in a metal. Where both functionals give a crystal no moments and a gap of over 0.15 eV, and r²SCAN shows that the coarser mesh displaces its structure, that is corrected in the same way."}, "values": {"volume_Å3_per_atom": 10.61, "density_g_per_cm3": 3.73, "formation_energy_eV_per_atom": -3.167, "band_gap_eV": 2.07, "least_direct_gap_eV": 2.49, "magnetic_order": "ferrimagnetic", "net_spin_moment_μB_per_formula_unit": 0.5, "largest_atomic_spin_moment_μB": 0.66}, "structure": {"origin_choice": 2, "cell": {"a": 8.407}, "sites": [["Li", "8a", 0.125, 0.125, 0.125], ["Ti", "16d", 0.5, 0.5, 0.5], ["O", "32e", 0.2634, 0.2634, 0.2634]], "relaxed_in": "r²SCAN0", "starting_structure": "a measured one from the Crystallography Open Database", "before_relaxation": {"space_group": "Fd-3m", "origin_choice": 2, "cell": {"a": 8.391}, "sites": [["Li", "8a", 0.125, 0.125, 0.125], ["Ti", "16d", 0.5, 0.5, 0.5], ["O", "32e", 0.265, 0.265, 0.265]]}}, "measured": ["Measured at an unlisted temperature: a = 8.391 Å (Deschanvres et al., Materials Research Bulletin, 1971; COD 1001100). The relaxed volume is 0.6% larger. In the measured cell, the relaxed fractional coordinates put every atom within 0.03 Å of its measured place."], "notes_on_the_results": {"notes": ["Relaxed LiTi₂O₄: space group Fd-3m, 14 atoms in the primitive cell, 10.61 Å³ per atom, 3.73 g/cm³", "Neighbours: Li has 4 O at 2.01 Å [LiO₄ tetrahedron]. Ti has 6 O at 2.00 Å [TiO₆ octahedron, angles 83 to 97°]. O has 3 Ti at 2.00 Å and 1 Li at 2.01 Å. The shortest Ti–Ti distance is 2.97 Å, Li–Ti 3.49 Å and Li–Li 3.64 Å.", "Formation energy: −3.167 eV per atom, from bcc Li (space group Im-3m), ω-Ti (space group P6/mmm, ferrimagnetic in the lowest state that our search found in r²SCAN0, unlike the real metal; r²SCAN0 puts this form 99 meV per atom lower than hcp Ti) and O₂ molecules.", "Magnetism: ferrimagnetic, with a net moment of 0.50 μB per formula unit (μ₀M = 0.078 T). Spins are opposed in half of the Ti–Ti pairs at 2.97 Å. The moments within atomic spheres, whose radii are about 0.4 of each atom's shortest bond and so grow with it, are Ti 0.66, 0.02 and −0.65 μB. r²SCAN's lowest order has no gap, and this order is the lowest with opposed spins that a search in r²SCAN with a U found. r²SCAN0 didn't give both parallel and opposed spins in states that can be compared, so no energy between orders is given. In r²SCAN itself, the state without moments lies 4.0 meV per Ti above parallel spins.", "The d or f electrons can settle in several states. Started from orbitals that a U had ordered, they end 24 meV per atom lower than from the usual start, before r²SCAN0 moves any atom, and that state is given. The U itself isn't in the result.", "This state strains the crystal by up to 0.5% and shifts atoms by up to 0.10 Å, which is averaged out in the structure above. Before that averaging, 1/4 of Ti has 6 O at 1.90 to 2.02 Å, half has 6 O at 2.02 to 2.06 Å and 1/4 has 6 O (4 at 1.94 and 2 at 1.97 Å).", "r²SCAN0 began from the starting structure, and ran on a coarser k-mesh. r²SCAN makes this crystal a metal, unlike r²SCAN0, so it can't correct the energy for that mesh, which may leave it off by a few meV per atom.", "r²SCAN had relaxed the crystal to 10.54 Å³ per atom.", "The first relaxation, in r²SCAN, ended with no gap, so r²SCAN0 was also started from the starting structure. That start ended 6 meV per atom lower. The second one's result is given.", "Band gap (r²SCAN0): 2.07 eV, from the top of the valence bands in the majority spin to the bottom of the conduction bands in the other. The least direct gap within one spin is 2.49 eV. That is in the zone of the magnetic cell, which is twice as large as the crystal's primitive cell and folds its bands. On this structure r²SCAN has no gap."], "on_the_method": {"caveats": ["Its ground state is ferrimagnetic by opposed spins, unequal in size or number, on sites that are all alike in the starting structure."]}}, "run_times": {"this_calculation": ["r²SCAN single point, 27 runs: from 3 s (14 atoms, 5×5×5 k-mesh, light settings) to 32 s (28 atoms, 64 k-points, spin-polarised, light settings) on 4 vCPUs, summing to 5.1 min.", "r²SCAN single point, 12 runs (spin-polarised): from 11 s (14 atoms, 576 k-points) to 2.6 min (28 atoms, 294 k-points) on 16 vCPUs (AMD EPYC), summing to 7.2 min.", "r²SCAN relaxation (14 atoms, 7×7×7 k-mesh, spin-polarised, 5 steps): 8 s on 16 vCPUs (AMD EPYC).", "r²SCAN+U single point, 3 runs (14 atoms, 4×4×4 k-mesh, spin-polarised): 7 to 10 s each on 4 vCPUs, summing to 27 s.", "r²SCAN+U search for the lowest filling of the orbitals, 4 runs (spin-polarised, light settings): from 5 s to 2.8 min (both of those: 14 atoms, 16 k-points) on 4 vCPUs, summing to 4.7 min.", "r²SCAN+U single point, 23 runs: from 4 s (14 atoms, 5×5×5 k-mesh, light settings) to 25 s (28 atoms, 36 k-points, spin-polarised, light settings) on 4 vCPUs, summing to 5.2 min.", "r²SCAN+U single point, 10 runs (spin-polarised): from 8 s (14 atoms, 432 k-points) to 41 s (28 atoms, 216 k-points) on 16 vCPUs (AMD EPYC), summing to 2.9 min.", "r²SCAN0 single point, 4 runs (spin-polarised): from 41 s (14 atoms, 108 k-points) to 3.2 min (28 atoms, 54 k-points) on 16 vCPUs (AMD EPYC), summing to 7.8 min.", "PBEsol+U single point, 9 runs (spin-polarised): from 2 s (14 atoms, 16 k-points) to 2.0 min (28 atoms, 8 k-points) on 4 vCPUs, summing to 4.0 min.", "PBEsol+U search for the lowest filling of the orbitals, 5 runs (spin-polarised, light settings): from 73 s (14 atoms, 16 k-points) to 12 min (28 atoms, 8 k-points) on 4 vCPUs, summing to 23 min.", "PBEsol+U single point, 7 runs (spin-polarised): from 4 s (14 atoms, 16 k-points) to 13 s (28 atoms, 8 k-points) on 4 vCPUs, summing to 52 s.", "r²SCAN0 single point, 13 runs: from 20 s (14 atoms, 108 k-points) to 37 min (28 atoms, 54 k-points, spin-polarised) on 16 vCPUs, summing to 2.2 h.", "r²SCAN0 relaxation, 4 runs: from 62 s (14 atoms, 108 k-points, 4 steps) to 1.7 h (28 atoms, 54 k-points, spin-polarised, 9 steps) on 16 vCPUs, summing to 2.3 h.", "r²SCAN0 relaxation (28 atoms, 54 k-points, spin-polarised, 8 steps): 8.8 min on 16 vCPUs (AMD EPYC).", "r²SCAN single point with band energies, 2 runs (28 atoms, 294 k-points, spin-polarised): 49 s (bands at 30 k-points) and 79 s (bands at 224 k-points) on 16 vCPUs (AMD EPYC).", "r²SCAN0 single point with band energies (28 atoms, 75 k-points, bands at 5 k-points, spin-polarised): 4.3 min on 16 vCPUs (AMD EPYC).", "Together these used 84 vCPU-hours."]}}